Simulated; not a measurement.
{"material": "amorphous SrTiO₃", "defect": "Eu in place of Sr", "method": "These results are calculated by density functional theory, in the hybrid HSE06 unless a key names another functional. The film is modelled by 6 periodic cells, with no surface, which were chosen from 8 for a low energy and a wide gap. First the learned potential PET-MAD-S 1.6 quenched them from the melt at about 60 K/ps, with springs to keep hot anions from pairing. r²SCAN then aged each by keeping whichever of over 100 local disturbances lowered it, and r²SCAN+rVV10 relaxed it to zero stress. Plain r²SCAN then relaxed its atoms once more. Each site is a random Sr atom of a cell. The film only relaxes about the defect, and isn't melted or annealed with it, so an impurity that was there during growth may be bonded otherwise. Our plane-wave PAW DFT code relaxed each charge at fixed volume and spin, first in r²SCAN (500 eV) from distorted starts and from the neighbouring charges' structures, and then in HSE06 (450 eV) from the best of those, at Γ. Spin–orbit coupling and zero-point motion are left out. Charged cells have Kumagai and Oba's correction, and vertical levels that of Gake et al., both in our own code, with the film's dielectric constants from perturbation theory in r²SCAN, at Γ in one to three of its cells.", "known_error": "In our tests, mostly on vacancies, H and main-group guests in oxides and nitrides, a site's thermodynamic level in HSE06 moved by 0.05 eV in VASP at the same structures (root mean square), by 0.2 in a cell four times as large, and by 0.2 with 60% more starts, which moved a mean of six sites by 0.1. Most hardly moved, and a few by 1 eV or more. Those starts moved HSE06's vertical levels by 0.4 eV, and formation energies in both HSE06 and r²SCAN by 0.2, apart from two sites in Si₃N₄. Where we compared them, HSE06's gaps of such cells lay from about 1.5 eV under measured ones (SiO₂ and AlN) to about 1 over (Nb₂O₅), so whether a level near an edge is in a real film's gap isn't settled.", "check_against_measurements": "In HSE06, eleven vertical levels in amorphous oxides were 0.9 eV from measured absorption, photoemission and detrapping energies (root mean square), which misses our bar of 0.6, though an absorption also has the attraction that these leave out. The error in a change was 1.2 eV, against 2.1 for predicting none. HSE06's thermodynamic levels in two silicate glasses failed against redox potentials in melts: under 80% of pairs were in order, and changes were worse than predicting none. A melt compensates each charge and these cells don't, and the errors follow the defect's charge, by about 1 eV for each unit.", "warnings": ["Where a relaxed state has an unpaired hole on the film's anions, its spin was only tried parallel to the 4f shell's."], "definitions": "A level is the Fermi level at which two relaxed charges are equal in energy, whatever barrier lies between them. A vertical level keeps the atoms of its first charge, and has no attraction between electron and hole. Each method's edges are its own highest filled and lowest empty levels of the same cell with nothing added. They can be tail states, and they and the film's own traps can lie on the miscoordinated atoms that a fast quench leaves. U is the level at which a charge gains an electron less that at which it loses one. It is given only at sites where every carrier is on or beside the defect, and the spin on the Eu changes in both steps with no bond between anions made or broken, so its mean needn't be the difference of the mean levels. A carrier counts as spread if under about half of it lies in a sphere of 15 atoms' volume. So small a cell can't hold a shallow, hydrogen-like state. A state with no unpaired electron is spin-restricted. Each method has its own state of each charge, which is the lowest that it found, except that one with a spread carrier has to be 0.7 eV lower to count, and one with a carrier trapped elsewhere 0.5 eV. Charges that weren't tried can be lower, as the film itself can trap further carriers. A bond is any contact within 0.45 Å of the covalent radii's sum that no third atom bridges at over 80°. Formation energies have the Fermi level at the method's own valence edge, and exchange atoms with distorted bcc Eu and fcc Sr. They leave out what the glass itself gained, where undoing the defect shows a gain. If the Eu held all the change, its formal valence would be the charge plus 2. An atom's spin or share is that in its Voronoi cell.", "charges_tried": ["+1", "0", "−1"], "site": "3 of 6", "place_angstrom": [6.44, 10.2, 10.55], "bonds_of_the_Sr_that_was_there_in_r2scan": "O at 2.40, O at 2.44, O at 2.46, O at 2.57, O at 2.62, O at 2.70 Å", "the_host_cells_atoms_by_number_of_bonds_in_r2scan": {"O": {"3": 5, "4": 50, "5": 7, "6": 1}, "Sr": {"6": 7, "7": 8, "8": 5, "9": 1}, "Ti": {"4": 3, "5": 11, "6": 7}}, "structure_before_relaxing_made_from_the_r2scan_host": {"lattice_angstrom": [[11.276, 0.061, 0.362], [0.058, 11.04, -0.125], [0.376, -0.13, 12.025]], "positions_angstrom": {"O1": [2.14, 9.88, 2.9], "O2": [3.63, 4.56, 11.23], "O3": [3.22, 4.97, 8.41], "O4": [2.1, 11.0, 0.43], "O5": [11.29, 9.67, 11.74], "O6": [5.73, 1.64, 10.66], "O7": [7.1, 1.14, 0.83], "O8": [6.98, 6.11, 3.68], "O9": [2.59, 9.4, 5.46], "O10": [4.28, 10.55, 9.58], "O11": [4.63, 5.08, 3.17], "O12": [5.54, 3.71, 0.81], "O13": [1.53, 6.75, 10.02], "O14": [5.35, 9.68, 12.7], "O15": [8.97, 7.04, 8.96], "O16": [0.37, 9.31, 8.55], "O17": [8.07, 4.92, 1.52], "O18": [10.39, 0.98, 8.86], "O19": [9.94, 7.05, 2.75], "O20": [-0.15, 11.78, 5.2], "O21": [0.63, 2.52, 0.6], "O22": [6.67, 8.73, 8.62], "O23": [0.37, 2.01, 3.26], "O24": [2.42, 8.28, 0.55], "O25": [10.29, 5.78, 11.93], "O26": [4.2, 2.72, 5.02], "O27": [6.93, 2.51, 6.36], "O28": [7.71, 4.92, 7.4], "O29": [10.54, 0.25, 1.98], "O30": [6.43, 3.23, 3.22], "O31": [10.13, 1.13, 11.49], "O32": [0.64, 5.27, 1.4], "O33": [10.93, 3.56, 9.68], "O34": [10.04, 6.41, 5.45], "O35": [6.11, 11.62, 7.82], "O36": [1.06, 6.45, 7.1], "O37": [7.2, 9.19, 2.48], "O38": [3.29, 2.39, 9.82], "O39": [5.06, 2.98, 8.04], "O40": [6.09, 7.84, 5.69], "O41": [0.86, 4.46, 4.18], "O42": [3.58, 0.94, 7.33], "O43": [8.44, 3.21, 11.34], "O44": [5.76, 6.49, 1.13], "O45": [10.09, 4.33, 3.09], "O46": [8.73, 1.11, 3.95], "O47": [5.36, 5.22, 5.94], "O48": [4.18, 8.35, 2.67], "O49": [6.08, 4.64, 9.6], "O50": [1.18, 0.4, 10.26], "O51": [10.3, 9.67, 4.11], "O52": [8.26, 2.51, 8.84], "O53": [4.23, 1.44, 2.59], "O54": [9.02, 9.31, 6.89], "O55": [5.28, 0.24, 5.3], "O56": [1.52, 2.73, 6.12], "O57": [1.11, 7.37, 3.73], "O58": [2.7, 3.57, 2.29], "O59": [9.91, 3.28, 6.23], "O60": [3.58, 7.83, 8.31], "O61": [3.52, 6.88, 4.87], "O62": [9.04, 9.82, 9.95], "O63": [7.53, 8.25, 11.92], "Sr64": [7.97, 4.18, 5.0], "Sr65": [3.69, 2.02, 12.33], "Sr66": [10.15, 5.21, 7.72], "Sr67": [8.67, 10.24, 0.58], "Sr68": [9.08, 2.47, 1.73], "Sr69": [2.88, 4.71, 5.82], "Sr70": [5.87, 6.55, 7.92], "Sr71": [1.45, 1.84, 8.29], "Sr72": [8.78, 0.91, 6.92], "Sr73": [6.44, 11.49, 3.05], "Sr74": [0.22, 8.78, 1.76], "Sr75": [10.63, 7.65, 10.56], "Sr76": [1.16, 4.5, 11.0], "Sr77": [7.72, 5.71, 11.25], "Sr78": [2.66, 0.68, 4.68], "Sr79": [0.17, 8.72, 6.07], "Sr80": [8.3, 8.18, 4.55], "Sr81": [3.26, 5.99, 1.32], "Sr82": [2.47, 9.2, 10.27], "Sr83": [4.75, 9.56, 6.96], "Ti84": [6.33, 5.07, 2.27], "Ti85": [11.11, 6.03, 4.12], "Ti86": [11.38, 2.72, 5.44], "Ti87": [0.38, 0.63, 0.08], "Ti88": [5.36, 6.47, 4.74], "Ti89": [2.29, 6.6, 8.41], "Ti90": [4.55, 3.09, 3.28], "Ti91": [6.87, 2.4, 11.86], "Ti92": [0.91, 3.57, 2.28], "Ti93": [6.06, 8.39, 1.34], "Ti94": [9.81, 5.61, 1.68], "Ti95": [2.75, 8.32, 4.05], "Ti96": [10.36, 0.39, 3.93], "Ti97": [4.26, 4.02, 9.63], "Ti98": [9.67, 2.36, 10.08], "Ti99": [4.56, 1.1, 8.98], "Ti100": [6.92, 3.5, 8.09], "Ti101": [8.45, 8.73, 8.5], "Ti102": [3.23, 9.59, 1.41], "Ti103": [5.26, 1.64, 6.4], "Ti104": [10.87, 10.64, 9.9], "Eu105": [6.44, 10.2, 10.55]}}, "gap_in_hse06_ev": 4.63, "gap_in_r2scan_ev": 3.29, "levels": [{"charges": "+1/0", "above_valence_edge_in_hse06_ev": 2.8, "below_conduction_edge_in_hse06_ev": 1.83, "above_valence_edge_in_r2scan_ev": 1.79}, {"charges": "0/−1", "above_valence_edge_in_hse06_ev": 3.81, "below_conduction_edge_in_hse06_ev": 0.82, "above_valence_edge_in_r2scan_ev": 3.22, "notes_on_hse06": ["Here a carrier lies mainly on the film's atoms beyond the defect's first neighbours at charge −1, in a trap that the film has anyway or that the defect made."]}], "vertical_levels": [{"from_charge": "+1", "to_charge": "0", "above_valence_edge_in_hse06_ev": 3.97, "below_conduction_edge_in_hse06_ev": 0.66}, {"from_charge": "0", "to_charge": "+1", "above_valence_edge_in_hse06_ev": 1.55, "below_conduction_edge_in_hse06_ev": 3.08}], "states_in_hse06": [{"charge": "+1", "unpaired_electrons": 6, "carriers": "on or beside the defect", "lowest_of_the_charges_tried_at_fermi_levels": "below 2.80 eV", "formation_energy_in_r2scan_ev": -1.81, "correction_included_in_hse06_ev": 0.17, "bonds_of_the_added_Eu": "O at 2.22, O at 2.26, O at 2.30, O at 2.37, O at 2.38, O at 2.68 Å", "atoms_with_most_spin": [{"atom": "Eu105", "spin": 6.01}], "unpaired_electrons_tried_in_either_method": [6], "starts": {"HSE06": 1, "r²SCAN": 9}, "largest_force_ev_per_angstrom": 0.037, "relaxed_positions_of_atoms_that_moved_over_0.15_angstrom": {"O3": [3.03, 4.8, 8.46], "O6": [5.87, 1.35, 10.72], "O10": [4.39, 10.42, 9.58], "O14": [5.26, 9.68, 12.55], "O38": [3.43, 2.31, 9.91], "O63": [7.37, 8.35, 11.84], "Eu105": [6.35, 10.05, 10.55]}}, {"charge": "0", "unpaired_electrons": 7, "carriers": "on or beside the defect", "lowest_of_the_charges_tried_at_fermi_levels": "above 2.80 eV and below 3.81 eV", "formation_energy_in_r2scan_ev": -0.02, "bonds_of_the_added_Eu": "O at 2.38, O at 2.43, O at 2.44, O at 2.54, O at 2.60, O at 2.72 Å", "atoms_with_most_spin": [{"atom": "Eu105", "spin": 6.91}], "unpaired_electrons_tried_in_either_method": [7], "starts": {"HSE06": 1, "r²SCAN": 9}, "largest_force_ev_per_angstrom": 0.012}, {"charge": "−1", "unpaired_electrons": 8, "carriers": "some trapped elsewhere in the film", "lowest_of_the_charges_tried_at_fermi_levels": "above 3.81 eV", "formation_energy_in_r2scan_ev": 3.2, "correction_included_in_hse06_ev": 0.03, "bonds_of_the_added_Eu": "O at 2.39, O at 2.42, O at 2.43, O at 2.54, O at 2.60, O at 2.69 Å", "atoms_with_most_spin": [{"atom": "Eu105", "spin": 6.91}, {"atom": "Ti87", "spin": 0.86, "from_the_added_atom_angstrom": 6.0, "bonds": "O at 1.93, O at 1.98, O at 2.09, O at 2.12, O at 2.15, O at 2.22 Å"}], "unpaired_electrons_tried_in_either_method": [8], "starts": {"HSE06": 2, "r²SCAN": 10}, "largest_force_ev_per_angstrom": 0.024, "relaxed_positions_of_atoms_that_moved_over_0.15_angstrom": {"O4": [2.27, 10.94, 0.39]}}]}